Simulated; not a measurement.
{"material": "amorphous La₀.₇Ga₀.₃O₁.₅ on 4H-SiC", "family": "amorphous insulators on GaN and silicon carbide", "design": {"channel": "4H-SiC", "host": "La", "guest": "Ga", "share": 0.3, "nitrogen": 0}, "what": "one periodic stack of amorphous La₀.₇Ga₀.₃O₁.₅ and 4H-SiC(0001), with two interfaces", "formula": "Ga11La25C120H24O66Si120", "method": "Quenched from the melt with the learned potential PET-MAD, and partly relaxed in r²SCAN with the channel's inner planes held. The barriers use this stack's line-up, HSE06 edges for the channel, and dielectric-dependent PBE0 edges for the vibrating glass. The channel is two mirrored halves, whose backs are capped with hydrogen and face each other across a gap.", "check_against_measurements": {"summary": "Barriers for holes were compared with 18 photoemission values from three groups, mostly of simple oxides on GaN. A change of insulator within one group's values was 0.63 eV off, against 1.03 eV for predicting no change, but among the metal oxides alone it was hardly better than predicting no change. Barriers for electrons failed the same check (1.6 eV off, no better than no change), and oxynitrides, the interface's own dipole and the other properties are unchecked.", "properties": {"barrier for holes": {"bar": "missed, with an error in a change of 0.63 eV, where 0.5 was allowed and predicting no change gives 1.03", "least_change_taken_as_resolved": "0.65 eV"}}, "failed": {"barrier for electrons": "an error in a change of 1.63 eV, against a bar of 0.50 and 1.60 for predicting no change"}}, "known_limit": "Against 12 measured cases on GaN and SiC, ten of this method's conduction edges were within about 0.8 eV, as often high as low. MgO's was about 3 eV too low, and that of an oxide of Al and Ti 1.5 eV too high. So a change in the barrier for electrons between insulators was no better than predicting none.", "caveats": ["By our own rule, a cell is partly crystallised if its cations' strongest Bragg peak is over half a perfect crystal's. Glassy ones have 0.15 to 0.4 of it, and some lie between.", "The hybrid's gaps of these glasses can miss those of real films by about 2 eV either way. Silica's is 9.9 eV against a measured 8.9 (Afanas'ev and Stesmans, 2000), and MgO's barriers on GaN are 2.3 eV for holes and 0.1 for electrons, against a measured 1.2 and 2.8 (Supardan and colleagues, 2019)."], "quench_ps": 13.8, "partly_crystallised": false, "strongest_bragg_peak_of_the_cations": 0.259, "barriers_ev": {"electrons": 0.229, "holes": 1.939}, "r2scan_gap_at_one_k_point_ev": 1.839, "largest_force_left_ev_angstrom": 0.325, "structure_from_learned_potential": {"lattice_angstrom": [[9.228, 5.328, 0.0], [-9.228, 5.328, 0.0], [0.0, 0.0, 45.686]], "sites_fractional": [["Si", 0.9963, 0.4981, 0.5997], ["Si", 0.1662, 0.8317, 0.5998], ["Si", 0.9987, 0.0005, 0.602], ["Si", 0.1688, 0.3365, 0.599], ["Si", 0.3292, 0.6669, 0.6001], ["Si", 0.331, 0.1657, 0.5999], ["Si", 0.5011, 0.5003, 0.5991], ["Si", 0.6653, 0.8319, 0.5999], ["Si", 0.5012, 0.0006, 0.6007], ["Si", 0.6636, 0.3341, 0.5996], ["Si", 0.8334, 0.6652, 0.6006], ["Si", 0.8351, 0.1695, 0.5987], ["C", 0.1634, 0.6643, 0.586], ["C", 0.3343, 0.0002, 0.5869], ["C", 0.165, 0.1658, 0.5867], ["C", 0.3356, 0.5037, 0.5861], ["C", 0.4983, 0.8329, 0.5868], ["C", 0.4973, 0.3322, 0.5859], ["C", 0.6674, 0.6673, 0.5865], ["C", 0.8324, 0.9997, 0.5868], ["C", 0.6659, 0.1675, 0.5864], ["C", 0.8312, 0.4986, 0.5861], ["C", 0.9997, 0.8344, 0.5871], ["C", 0.0005, 0.3346, 0.5858], ["Si", 0.1659, 0.666, 0.5447], ["Si", 0.3337, 0.0001, 0.545], ["Si", 0.1661, 0.166, 0.545], ["Si", 0.3339, 0.501, 0.5446], ["Si", 0.4996, 0.8332, 0.545], ["Si", 0.4993, 0.333, 0.5445], ["Si", 0.667, 0.667, 0.5448], ["Si", 0.8334, 0.9997, 0.545], ["Si", 0.6662, 0.1666, 0.5448], ["Si", 0.833, 0.4998, 0.5447], ["Si", 0.9998, 0.8338, 0.5453], ["Si", 0.9999, 0.3336, 0.5445], ["C", 0.1667, 0.5, 0.5311], ["C", 0.3333, 0.8333, 0.5311], ["C", 0.1667, 1.0, 0.5311], ["C", 0.3333, 0.3333, 0.5311], ["C", 0.5, 0.6667, 0.5311], ["C", 0.5, 0.1667, 0.5311], ["C", 0.6667, 0.5, 0.5311], ["C", 0.8333, 0.8333, 0.5311], ["C", 0.6667, 1.0, 0.5311], ["C", 0.8333, 0.3333, 0.5311], ["C", 0.0, 0.6667, 0.5311], ["C", 0.0, 0.1667, 0.5311], ["Si", 0.1667, 0.5, 0.4896], ["Si", 0.3333, 0.8333, 0.4896], ["Si", 0.1667, 1.0, 0.4896], ["Si", 0.3333, 0.3333, 0.4896], ["Si", 0.5, 0.6667, 0.4896], ["Si", 0.5, 0.1667, 0.4896], ["Si", 0.6667, 0.5, 0.4896], ["Si", 0.8333, 0.8333, 0.4896], ["Si", 0.6667, 1.0, 0.4896], ["Si", 0.8333, 0.3333, 0.4896], ["Si", 0.0, 0.6667, 0.4896], ["Si", 0.0, 0.1667, 0.4896], ["C", 0.1667, 0.6667, 0.4758], ["C", 0.3333, 0.0, 0.4758], ["C", 0.1667, 0.1667, 0.4758], ["C", 0.3333, 0.5, 0.4758], ["C", 0.5, 0.8333, 0.4758], ["C", 0.5, 0.3333, 0.4758], ["C", 0.6667, 0.6667, 0.4758], ["C", 0.8333, 0.0, 0.4758], ["C", 0.6667, 0.1667, 0.4758], ["C", 0.8333, 0.5, 0.4758], ["C", 0.0, 0.8333, 0.4758], ["C", 0.0, 0.3333, 0.4758], ["Si", 0.1667, 0.6667, 0.4345], ["Si", 0.3333, 0.0, 0.4345], ["Si", 0.1667, 0.1667, 0.4345], ["Si", 0.3333, 0.5, 0.4345], ["Si", 0.5, 0.8333, 0.4345], ["Si", 0.5, 0.3333, 0.4345], ["Si", 0.6667, 0.6667, 0.4345], ["Si", 0.8333, 0.0, 0.4345], ["Si", 0.6667, 0.1667, 0.4345], ["Si", 0.8333, 0.5, 0.4345], ["Si", 0.0, 0.8333, 0.4345], ["Si", 0.0, 0.3333, 0.4345], ["C", 1.0, 0.5, 0.4208], ["C", 0.1667, 0.8333, 0.4208], ["C", 0.0, 0.0, 0.4208], ["C", 0.1667, 0.3333, 0.4208], ["C", 0.3333, 0.6667, 0.4208], ["C", 0.3333, 0.1667, 0.4208], ["C", 0.5, 0.5, 0.4208], ["C", 0.6667, 0.8333, 0.4208], ["C", 0.5, 1.0, 0.4208], ["C", 0.6667, 0.3333, 0.4208], ["C", 0.8333, 0.6667, 0.4208], ["C", 0.8333, 0.1667, 0.4208], ["Si", 1.0, 0.5, 0.3794], ["Si", 0.1667, 0.8333, 0.3794], ["Si", 0.0, 0.0, 0.3794], ["Si", 0.1667, 0.3333, 0.3794], ["Si", 0.3333, 0.6667, 0.3794], ["Si", 0.3333, 0.1667, 0.3794], ["Si", 0.5, 0.5, 0.3794], ["Si", 0.6667, 0.8333, 0.3794], ["Si", 0.5, 1.0, 0.3794], ["Si", 0.6667, 0.3333, 0.3794], ["Si", 0.8333, 0.6667, 0.3794], ["Si", 0.8333, 0.1667, 0.3794], ["C", 0.1667, 0.6667, 0.3656], ["C", 0.3333, 0.0, 0.3656], ["C", 0.1667, 0.1667, 0.3656], ["C", 0.3333, 0.5, 0.3656], ["C", 0.5, 0.8333, 0.3656], ["C", 0.5, 0.3333, 0.3656], ["C", 0.6667, 0.6667, 0.3656], ["C", 0.8333, 0.0, 0.3656], ["C", 0.6667, 0.1667, 0.3656], ["C", 0.8333, 0.5, 0.3656], ["C", 0.0, 0.8333, 0.3656], ["C", 0.0, 0.3333, 0.3656], ["H", 0.1667, 0.6667, 0.3422], ["H", 0.3333, 0.0, 0.3422], ["H", 0.1667, 0.1667, 0.3422], ["H", 0.3333, 0.5, 0.3422], ["H", 0.5, 0.8333, 0.3422], ["H", 0.5, 0.3333, 0.3422], ["H", 0.6667, 0.6667, 0.3422], ["H", 0.8333, 0.0, 0.3422], ["H", 0.6667, 0.1667, 0.3422], ["H", 0.8333, 0.5, 0.3422], ["H", 0.0, 0.8333, 0.3422], ["H", 0.0, 0.3333, 0.3422], ["Si", 0.0043, 0.5012, 0.0067], ["Si", 0.1624, 0.8315, 0.0004], ["Si", 0.0016, 0.0039, 0.9982], ["Si", 0.1749, 0.3398, 0.9998], ["Si", 0.3325, 0.6703, 0.001], ["Si", 0.3343, 0.1664, 0.9961], ["Si", 0.5029, 0.5004, 0.9988], ["Si", 0.6683, 0.8372, 0.997], ["Si", 0.4952, 0.9983, 0.9989], ["Si", 0.6685, 0.3313, 0.9982], ["Si", 0.8351, 0.6661, 0.9992], ["Si", 0.8402, 0.1714, 0.9992], ["C", 0.168, 0.6702, 0.016], ["C", 0.3308, 0.0002, 0.0129], ["C", 0.1701, 0.1689, 0.0124], ["C", 0.3387, 0.5048, 0.0141], ["C", 0.5024, 0.836, 0.0132], ["C", 0.5017, 0.332, 0.0122], ["C", 0.6688, 0.6693, 0.0122], ["C", 0.8345, 0.0021, 0.0127], ["C", 0.668, 0.1658, 0.0125], ["C", 0.8323, 0.4985, 0.0141], ["C", 0.998, 0.8348, 0.0135], ["C", 0.0048, 0.3333, 0.0149], ["Si", 0.167, 0.6675, 0.0564], ["Si", 0.3329, 0.0006, 0.0544], ["Si", 0.1677, 0.1668, 0.0542], ["Si", 0.3348, 0.5007, 0.055], ["Si", 0.5012, 0.8341, 0.0546], ["Si", 0.4998, 0.3325, 0.0541], ["Si", 0.667, 0.6676, 0.0542], ["Si", 0.8332, 1.0, 0.0543], ["Si", 0.6665, 0.1662, 0.0543], ["Si", 0.8326, 0.4996, 0.0555], ["Si", 0.9994, 0.8341, 0.0547], ["Si", 0.0008, 0.3328, 0.0559], ["C", 0.1667, 0.5, 0.0688], ["C", 0.3333, 0.8333, 0.0688], ["C", 0.1667, 1.0, 0.0688], ["C", 0.3333, 0.3333, 0.0688], ["C", 0.5, 0.6667, 0.0688], ["C", 0.5, 0.1667, 0.0688], ["C", 0.6667, 0.5, 0.0688], ["C", 0.8333, 0.8333, 0.0688], ["C", 0.6667, 1.0, 0.0688], ["C", 0.8333, 0.3333, 0.0688], ["C", 0.0, 0.6667, 0.0688], ["C", 0.0, 0.1667, 0.0688], ["Si", 0.1667, 0.5, 0.1102], ["Si", 0.3333, 0.8333, 0.1102], ["Si", 0.1667, 1.0, 0.1102], ["Si", 0.3333, 0.3333, 0.1102], ["Si", 0.5, 0.6667, 0.1102], ["Si", 0.5, 0.1667, 0.1102], ["Si", 0.6667, 0.5, 0.1102], ["Si", 0.8333, 0.8333, 0.1102], ["Si", 0.6667, 1.0, 0.1102], ["Si", 0.8333, 0.3333, 0.1102], ["Si", 0.0, 0.6667, 0.1102], ["Si", 0.0, 0.1667, 0.1102], ["C", 0.1667, 0.6667, 0.124], ["C", 0.3333, 0.0, 0.124], ["C", 0.1667, 0.1667, 0.124], ["C", 0.3333, 0.5, 0.124], ["C", 0.5, 0.8333, 0.124], ["C", 0.5, 0.3333, 0.124], ["C", 0.6667, 0.6667, 0.124], ["C", 0.8333, 0.0, 0.124], ["C", 0.6667, 0.1667, 0.124], ["C", 0.8333, 0.5, 0.124], ["C", 0.0, 0.8333, 0.124], ["C", 0.0, 0.3333, 0.124], ["Si", 0.1667, 0.6667, 0.1653], ["Si", 0.3333, 0.0, 0.1653], ["Si", 0.1667, 0.1667, 0.1653], ["Si", 0.3333, 0.5, 0.1653], ["Si", 0.5, 0.8333, 0.1653], ["Si", 0.5, 0.3333, 0.1653], ["Si", 0.6667, 0.6667, 0.1653], ["Si", 0.8333, 0.0, 0.1653], ["Si", 0.6667, 0.1667, 0.1653], ["Si", 0.8333, 0.5, 0.1653], ["Si", 0.0, 0.8333, 0.1653], ["Si", 0.0, 0.3333, 0.1653], ["C", 1.0, 0.5, 0.179], ["C", 0.1667, 0.8333, 0.179], ["C", 0.0, 0.0, 0.179], ["C", 0.1667, 0.3333, 0.179], ["C", 0.3333, 0.6667, 0.179], ["C", 0.3333, 0.1667, 0.179], ["C", 0.5, 0.5, 0.179], ["C", 0.6667, 0.8333, 0.179], ["C", 0.5, 1.0, 0.179], ["C", 0.6667, 0.3333, 0.179], ["C", 0.8333, 0.6667, 0.179], ["C", 0.8333, 0.1667, 0.179], ["Si", 1.0, 0.5, 0.2204], ["Si", 0.1667, 0.8333, 0.2204], ["Si", 0.0, 0.0, 0.2204], ["Si", 0.1667, 0.3333, 0.2204], ["Si", 0.3333, 0.6667, 0.2204], ["Si", 0.3333, 0.1667, 0.2204], ["Si", 0.5, 0.5, 0.2204], ["Si", 0.6667, 0.8333, 0.2204], ["Si", 0.5, 1.0, 0.2204], ["Si", 0.6667, 0.3333, 0.2204], ["Si", 0.8333, 0.6667, 0.2204], ["Si", 0.8333, 0.1667, 0.2204], ["C", 0.1667, 0.6667, 0.2343], ["C", 0.3333, 0.0, 0.2343], ["C", 0.1667, 0.1667, 0.2343], ["C", 0.3333, 0.5, 0.2343], ["C", 0.5, 0.8333, 0.2343], ["C", 0.5, 0.3333, 0.2343], ["C", 0.6667, 0.6667, 0.2343], ["C", 0.8333, 0.0, 0.2343], ["C", 0.6667, 0.1667, 0.2343], ["C", 0.8333, 0.5, 0.2343], ["C", 0.0, 0.8333, 0.2343], ["C", 0.0, 0.3333, 0.2343], ["H", 0.1667, 0.6667, 0.2577], ["H", 0.3333, 0.0, 0.2577], ["H", 0.1667, 0.1667, 0.2577], ["H", 0.3333, 0.5, 0.2577], ["H", 0.5, 0.8333, 0.2577], ["H", 0.5, 0.3333, 0.2577], ["H", 0.6667, 0.6667, 0.2577], ["H", 0.8333, 0.0, 0.2577], ["H", 0.6667, 0.1667, 0.2577], ["H", 0.8333, 0.5, 0.2577], ["H", 0.0, 0.8333, 0.2577], ["H", 0.0, 0.3333, 0.2577], ["La", 0.6707, 0.0738, 0.9319], ["O", 0.5027, 0.4955, 0.9632], ["O", 0.0678, 0.0044, 0.9005], ["O", 0.747, 0.0883, 0.688], ["La", 0.7394, 0.618, 0.7638], ["O", 0.266, 0.632, 0.7664], ["O", 0.6709, 0.8454, 0.961], ["La", 0.4396, 0.6045, 0.6731], ["O", 0.546, 0.4634, 0.7358], ["O", 0.6632, 0.7535, 0.6953], ["La", 0.0723, 0.9791, 0.7449], ["O", 0.5145, 0.0016, 0.6375], ["O", 0.5699, 0.4451, 0.8564], ["La", 0.7919, 0.1842, 0.8572], ["La", 0.3422, 0.4592, 0.7572], ["O", 0.77, 0.3695, 0.7285], ["O", 0.9816, 0.5974, 0.7815], ["Ga", 0.1442, 0.6262, 0.6588], ["O", 0.6537, 0.6216, 0.9074], ["O", 0.0357, 0.6863, 0.9074], ["O", 0.3169, 0.667, 0.6366], ["La", 0.0963, 0.6468, 0.7322], ["O", 0.5469, 0.9503, 0.8476], ["O", 0.5529, 0.1856, 0.8298], ["O", 0.8496, 0.7511, 0.8502], ["O", 0.9202, 0.7423, 0.7299], ["O", 0.6517, 0.3354, 0.6357], ["O", 0.3583, 0.3623, 0.6834], ["O", 0.7583, 0.975, 0.8901], ["O", 0.0444, 0.2675, 0.8682], ["Ga", 0.6745, 0.6375, 0.8677], ["O", 0.4733, 0.1095, 0.896], ["O", 0.1844, 0.6013, 0.829], ["O", 0.5603, 0.9812, 0.7716], ["O", 0.9896, 0.493, 0.6362], ["Ga", 0.681, 0.0015, 0.6525], ["O", 0.5883, 0.7184, 0.7662], ["O", 0.2638, 0.937, 0.8404], ["O", 0.8316, 0.6586, 0.6359], ["La", 0.0366, 0.7449, 0.8235], ["La", 0.0507, 0.5185, 0.8764], ["La", 0.0092, 0.0289, 0.853], ["La", 0.6648, 0.9105, 0.7297], ["O", 0.9963, 0.0052, 0.638], ["La", 0.7402, 0.2553, 0.776], ["O", 0.4221, 0.8919, 0.7116], ["O", 0.3127, 0.6774, 0.9665], ["O", 0.0127, 0.3546, 0.7733], ["Ga", 0.5716, 0.3157, 0.724], ["O", 0.8813, 0.1259, 0.8145], ["O", 0.1289, 0.0226, 0.6946], ["O", 0.6608, 0.8335, 0.6366], ["Ga", 0.441, 0.0417, 0.8582], ["O", 0.3346, 0.1666, 0.6366], ["O", 0.5333, 0.6873, 0.8562], ["O", 0.097, 0.7313, 0.6856], ["O", 0.1763, 0.3489, 0.6341], ["La", 0.3122, 0.9753, 0.6739], ["O", 0.9998, 0.0076, 0.9626], ["La", 0.3185, 0.1171, 0.8012], ["O", 0.8323, 0.1726, 0.635], ["La", 0.8649, 0.8196, 0.9284], ["La", 0.9445, 0.4995, 0.9433], ["O", 0.1615, 0.5126, 0.6898], ["O", 0.1864, 0.2134, 0.7713], ["O", 0.8611, 0.1939, 0.9636], ["Ga", 0.6637, 0.3873, 0.8321], ["Ga", 0.4166, 0.9718, 0.7469], ["O", 0.0517, 0.9383, 0.8009], ["La", 0.2653, 0.9108, 0.9251], ["O", 0.4417, 0.8238, 0.9071], ["Ga", 0.9982, 0.1752, 0.7822], ["La", 0.096, 0.2258, 0.9241], ["La", 0.5198, 0.3452, 0.9252], ["Ga", 0.1089, 0.5295, 0.7928], ["O", 0.4777, 0.1695, 0.751], ["O", 0.1442, 0.8104, 0.9653], ["O", 0.6612, 0.4106, 0.7921], ["La", 0.3161, 0.4163, 0.8532], ["O", 0.8947, 0.0551, 0.7507], ["O", 0.1452, 0.4851, 0.9158], ["O", 0.8421, 0.6502, 0.9638], ["O", 0.3341, 0.3667, 0.905], ["O", 0.2287, 0.8912, 0.7586], ["Ga", 0.5676, 0.8472, 0.8779], ["La", 0.4675, 0.7582, 0.8052], ["O", 0.6852, 0.3354, 0.9622], ["O", 0.175, 0.824, 0.6352], ["La", 0.7992, 0.3244, 0.6733], ["O", 0.5066, 0.4953, 0.6352], ["O", 0.8288, 0.3128, 0.9038], ["La", 0.1117, 0.2159, 0.6726], ["O", 0.4825, 0.997, 0.9632], ["O", 0.3389, 0.1649, 0.9601], ["O", 0.2417, 0.1957, 0.8374], ["Ga", 0.4792, 0.3293, 0.6565], ["O", 0.3819, 0.5024, 0.8041], ["La", 0.8962, 0.7967, 0.675], ["O", 0.5413, 0.2457, 0.6862], ["O", 0.1839, 0.3581, 0.9649], ["O", 0.8489, 0.4244, 0.8401], ["La", 0.3987, 0.5999, 0.9316]]}, "structure_after_r2scan": {"lattice_angstrom": [[9.228, 5.328, 0.0], [-9.228, 5.328, 0.0], [0.0, 0.0, 45.686]], "sites_fractional": [["Si", 0.9966, 0.4971, 0.6001], ["Si", 0.1644, 0.8353, 0.6005], ["Si", 0.9985, 0.0, 0.6021], ["Si", 0.168, 0.3364, 0.5991], ["Si", 0.3306, 0.6666, 0.6008], ["Si", 0.3319, 0.1657, 0.6001], ["Si", 0.5015, 0.4991, 0.5985], ["Si", 0.6647, 0.8296, 0.5993], ["Si", 0.5028, 0.0001, 0.5999], ["Si", 0.6655, 0.3338, 0.5992], ["Si", 0.8324, 0.6648, 0.6004], ["Si", 0.8353, 0.1688, 0.5987], ["C", 0.1642, 0.666, 0.5872], ["C", 0.3351, 0.0003, 0.5869], ["C", 0.1656, 0.1661, 0.5869], ["C", 0.3354, 0.5031, 0.5862], ["C", 0.4982, 0.8316, 0.5865], ["C", 0.4983, 0.3312, 0.5856], ["C", 0.667, 0.6662, 0.5858], ["C", 0.832, 0.999, 0.5868], ["C", 0.6672, 0.1675, 0.586], ["C", 0.8325, 0.4988, 0.5861], ["C", 0.9983, 0.8342, 0.5867], ["C", 0.0002, 0.334, 0.5856], ["Si", 0.166, 0.6663, 0.5453], ["Si", 0.3338, 0.0001, 0.5451], ["Si", 0.1662, 0.166, 0.5452], ["Si", 0.3339, 0.501, 0.5448], ["Si", 0.4992, 0.8326, 0.5449], ["Si", 0.4994, 0.3326, 0.5445], ["Si", 0.6669, 0.6669, 0.5446], ["Si", 0.8334, 0.9995, 0.5451], ["Si", 0.6665, 0.1668, 0.5447], ["Si", 0.8335, 0.4998, 0.5448], ["Si", 0.9995, 0.8337, 0.5453], ["Si", 0.9998, 0.3334, 0.5445], ["C", 0.1667, 0.5, 0.5311], ["C", 0.3333, 0.8333, 0.5311], ["C", 0.1667, 1.0, 0.5311], ["C", 0.3333, 0.3333, 0.5311], ["C", 0.5, 0.6667, 0.5311], ["C", 0.5, 0.1667, 0.5311], ["C", 0.6667, 0.5, 0.5311], ["C", 0.8333, 0.8333, 0.5311], ["C", 0.6667, 1.0, 0.5311], ["C", 0.8333, 0.3333, 0.5311], ["C", 0.0, 0.6667, 0.5311], ["C", 0.0, 0.1667, 0.5311], ["Si", 0.1667, 0.5, 0.4896], ["Si", 0.3333, 0.8333, 0.4896], ["Si", 0.1667, 1.0, 0.4896], ["Si", 0.3333, 0.3333, 0.4896], ["Si", 0.5, 0.6667, 0.4896], ["Si", 0.5, 0.1667, 0.4896], ["Si", 0.6667, 0.5, 0.4896], ["Si", 0.8333, 0.8333, 0.4896], ["Si", 0.6667, 1.0, 0.4896], ["Si", 0.8333, 0.3333, 0.4896], ["Si", 0.0, 0.6667, 0.4896], ["Si", 0.0, 0.1667, 0.4896], ["C", 0.1667, 0.6667, 0.4758], ["C", 0.3333, 0.0, 0.4758], ["C", 0.1667, 0.1667, 0.4758], ["C", 0.3333, 0.5, 0.4758], ["C", 0.5, 0.8333, 0.4758], ["C", 0.5, 0.3333, 0.4758], ["C", 0.6667, 0.6667, 0.4758], ["C", 0.8333, 0.0, 0.4758], ["C", 0.6667, 0.1667, 0.4758], ["C", 0.8333, 0.5, 0.4758], ["C", 0.0, 0.8333, 0.4758], ["C", 0.0, 0.3333, 0.4758], ["Si", 0.1667, 0.6667, 0.4345], ["Si", 0.3333, 0.0, 0.4345], ["Si", 0.1667, 0.1667, 0.4345], ["Si", 0.3333, 0.5, 0.4345], ["Si", 0.5, 0.8333, 0.4345], ["Si", 0.5, 0.3333, 0.4345], ["Si", 0.6667, 0.6667, 0.4345], ["Si", 0.8333, 0.0, 0.4345], ["Si", 0.6667, 0.1667, 0.4345], ["Si", 0.8333, 0.5, 0.4345], ["Si", 0.0, 0.8333, 0.4345], ["Si", 0.0, 0.3333, 0.4345], ["C", 1.0, 0.5, 0.4208], ["C", 0.1667, 0.8333, 0.4208], ["C", 0.0, 0.0, 0.4208], ["C", 0.1667, 0.3333, 0.4208], ["C", 0.3333, 0.6667, 0.4208], ["C", 0.3333, 0.1667, 0.4208], ["C", 0.5, 0.5, 0.4208], ["C", 0.6667, 0.8333, 0.4208], ["C", 0.5, 1.0, 0.4208], ["C", 0.6667, 0.3333, 0.4208], ["C", 0.8333, 0.6667, 0.4208], ["C", 0.8333, 0.1667, 0.4208], ["Si", 1.0, 0.5, 0.3794], ["Si", 0.1667, 0.8333, 0.3794], ["Si", 0.0, 0.0, 0.3794], ["Si", 0.1667, 0.3333, 0.3794], ["Si", 0.3333, 0.6667, 0.3794], ["Si", 0.3333, 0.1667, 0.3794], ["Si", 0.5, 0.5, 0.3794], ["Si", 0.6667, 0.8333, 0.3794], ["Si", 0.5, 1.0, 0.3794], ["Si", 0.6667, 0.3333, 0.3794], ["Si", 0.8333, 0.6667, 0.3794], ["Si", 0.8333, 0.1667, 0.3794], ["C", 0.1667, 0.6667, 0.3656], ["C", 0.3333, 0.0, 0.3656], ["C", 0.1667, 0.1667, 0.3656], ["C", 0.3333, 0.5, 0.3656], ["C", 0.5, 0.8333, 0.3656], ["C", 0.5, 0.3333, 0.3656], ["C", 0.6667, 0.6667, 0.3656], ["C", 0.8333, 0.0, 0.3656], ["C", 0.6667, 0.1667, 0.3656], ["C", 0.8333, 0.5, 0.3656], ["C", 0.0, 0.8333, 0.3656], ["C", 0.0, 0.3333, 0.3656], ["H", 0.1667, 0.6667, 0.3422], ["H", 0.3333, 0.0, 0.3422], ["H", 0.1667, 0.1667, 0.3422], ["H", 0.3333, 0.5, 0.3422], ["H", 0.5, 0.8333, 0.3422], ["H", 0.5, 0.3333, 0.3422], ["H", 0.6667, 0.6667, 0.3422], ["H", 0.8333, 0.0, 0.3422], ["H", 0.6667, 0.1667, 0.3422], ["H", 0.8333, 0.5, 0.3422], ["H", 0.0, 0.8333, 0.3422], ["H", 0.0, 0.3333, 0.3422], ["Si", 0.999, 0.5014, 0.012], ["Si", 0.1605, 0.8351, 0.0001], ["Si", 0.9979, 0.0024, 0.9982], ["Si", 0.1704, 0.3405, 0.9993], ["Si", 0.3299, 0.6684, 1.0], ["Si", 0.333, 0.1671, 0.9959], ["Si", 0.5029, 0.4988, 0.9987], ["Si", 0.6652, 0.834, 0.9976], ["Si", 0.4954, 0.9979, 0.9991], ["Si", 0.6675, 0.3293, 0.9985], ["Si", 0.8334, 0.6647, 0.0001], ["Si", 0.8353, 0.1692, 0.9999], ["C", 0.1655, 0.6701, 0.0151], ["C", 0.3306, 0.0009, 0.0127], ["C", 0.1674, 0.1698, 0.0117], ["C", 0.3364, 0.5033, 0.0133], ["C", 0.4984, 0.8332, 0.0131], ["C", 0.5007, 0.331, 0.0122], ["C", 0.6672, 0.6676, 0.0127], ["C", 0.832, 0.001, 0.0129], ["C", 0.6655, 0.1642, 0.0131], ["C", 0.8297, 0.4971, 0.015], ["C", 0.9966, 0.8352, 0.0138], ["C", 0.0016, 0.3346, 0.0148], ["Si", 0.1678, 0.6685, 0.0565], ["Si", 0.3328, 0.0012, 0.0542], ["Si", 0.1678, 0.1672, 0.0538], ["Si", 0.335, 0.5006, 0.0546], ["Si", 0.5005, 0.8333, 0.0544], ["Si", 0.4993, 0.3317, 0.054], ["Si", 0.6668, 0.6677, 0.0542], ["Si", 0.8323, 0.9993, 0.0543], ["Si", 0.6654, 0.1652, 0.0545], ["Si", 0.8311, 0.4991, 0.0565], ["Si", 0.9991, 0.8347, 0.0547], ["Si", 0.0002, 0.3321, 0.0565], ["C", 0.1667, 0.5, 0.0688], ["C", 0.3333, 0.8333, 0.0688], ["C", 0.1667, 1.0, 0.0688], ["C", 0.3333, 0.3333, 0.0688], ["C", 0.5, 0.6667, 0.0688], ["C", 0.5, 0.1667, 0.0688], ["C", 0.6667, 0.5, 0.0688], ["C", 0.8333, 0.8333, 0.0688], ["C", 0.6667, 1.0, 0.0688], ["C", 0.8333, 0.3333, 0.0688], ["C", 0.0, 0.6667, 0.0688], ["C", 0.0, 0.1667, 0.0688], ["Si", 0.1667, 0.5, 0.1102], ["Si", 0.3333, 0.8333, 0.1102], ["Si", 0.1667, 1.0, 0.1102], ["Si", 0.3333, 0.3333, 0.1102], ["Si", 0.5, 0.6667, 0.1102], ["Si", 0.5, 0.1667, 0.1102], ["Si", 0.6667, 0.5, 0.1102], ["Si", 0.8333, 0.8333, 0.1102], ["Si", 0.6667, 1.0, 0.1102], ["Si", 0.8333, 0.3333, 0.1102], ["Si", 0.0, 0.6667, 0.1102], ["Si", 0.0, 0.1667, 0.1102], ["C", 0.1667, 0.6667, 0.124], ["C", 0.3333, 0.0, 0.124], ["C", 0.1667, 0.1667, 0.124], ["C", 0.3333, 0.5, 0.124], ["C", 0.5, 0.8333, 0.124], ["C", 0.5, 0.3333, 0.124], ["C", 0.6667, 0.6667, 0.124], ["C", 0.8333, 0.0, 0.124], ["C", 0.6667, 0.1667, 0.124], ["C", 0.8333, 0.5, 0.124], ["C", 0.0, 0.8333, 0.124], ["C", 0.0, 0.3333, 0.124], ["Si", 0.1667, 0.6667, 0.1653], ["Si", 0.3333, 0.0, 0.1653], ["Si", 0.1667, 0.1667, 0.1653], ["Si", 0.3333, 0.5, 0.1653], ["Si", 0.5, 0.8333, 0.1653], ["Si", 0.5, 0.3333, 0.1653], ["Si", 0.6667, 0.6667, 0.1653], ["Si", 0.8333, 0.0, 0.1653], ["Si", 0.6667, 0.1667, 0.1653], ["Si", 0.8333, 0.5, 0.1653], ["Si", 0.0, 0.8333, 0.1653], ["Si", 0.0, 0.3333, 0.1653], ["C", 1.0, 0.5, 0.179], ["C", 0.1667, 0.8333, 0.179], ["C", 0.0, 0.0, 0.179], ["C", 0.1667, 0.3333, 0.179], ["C", 0.3333, 0.6667, 0.179], ["C", 0.3333, 0.1667, 0.179], ["C", 0.5, 0.5, 0.179], ["C", 0.6667, 0.8333, 0.179], ["C", 0.5, 1.0, 0.179], ["C", 0.6667, 0.3333, 0.179], ["C", 0.8333, 0.6667, 0.179], ["C", 0.8333, 0.1667, 0.179], ["Si", 1.0, 0.5, 0.2204], ["Si", 0.1667, 0.8333, 0.2204], ["Si", 0.0, 0.0, 0.2204], ["Si", 0.1667, 0.3333, 0.2204], ["Si", 0.3333, 0.6667, 0.2204], ["Si", 0.3333, 0.1667, 0.2204], ["Si", 0.5, 0.5, 0.2204], ["Si", 0.6667, 0.8333, 0.2204], ["Si", 0.5, 1.0, 0.2204], ["Si", 0.6667, 0.3333, 0.2204], ["Si", 0.8333, 0.6667, 0.2204], ["Si", 0.8333, 0.1667, 0.2204], ["C", 0.1667, 0.6667, 0.2343], ["C", 0.3333, 0.0, 0.2343], ["C", 0.1667, 0.1667, 0.2343], ["C", 0.3333, 0.5, 0.2343], ["C", 0.5, 0.8333, 0.2343], ["C", 0.5, 0.3333, 0.2343], ["C", 0.6667, 0.6667, 0.2343], ["C", 0.8333, 0.0, 0.2343], ["C", 0.6667, 0.1667, 0.2343], ["C", 0.8333, 0.5, 0.2343], ["C", 0.0, 0.8333, 0.2343], ["C", 0.0, 0.3333, 0.2343], ["H", 0.1667, 0.6667, 0.2577], ["H", 0.3333, 0.0, 0.2577], ["H", 0.1667, 0.1667, 0.2577], ["H", 0.3333, 0.5, 0.2577], ["H", 0.5, 0.8333, 0.2577], ["H", 0.5, 0.3333, 0.2577], ["H", 0.6667, 0.6667, 0.2577], ["H", 0.8333, 0.0, 0.2577], ["H", 0.6667, 0.1667, 0.2577], ["H", 0.8333, 0.5, 0.2577], ["H", 0.0, 0.8333, 0.2577], ["H", 0.0, 0.3333, 0.2577], ["La", 0.6804, 0.0481, 0.9327], ["O", 0.5046, 0.4919, 0.9632], ["O", 0.1256, 0.9918, 0.9045], ["O", 0.7276, 0.0667, 0.6886], ["La", 0.7656, 0.6057, 0.7602], ["O", 0.2885, 0.6114, 0.7665], ["O", 0.6612, 0.8378, 0.9618], ["La", 0.4817, 0.6163, 0.6732], ["O", 0.5667, 0.4526, 0.7343], ["O", 0.6993, 0.755, 0.6965], ["La", 0.1319, 0.9856, 0.7443], ["O", 0.5199, 0.9997, 0.6365], ["O", 0.608, 0.435, 0.8586], ["La", 0.8416, 0.1771, 0.86], ["La", 0.3691, 0.4465, 0.7591], ["O", 0.7642, 0.3391, 0.7297], ["O", 0.9983, 0.5594, 0.7781], ["Ga", 0.1505, 0.5785, 0.6601], ["O", 0.6858, 0.6226, 0.9064], ["O", 0.0387, 0.6755, 0.9127], ["O", 0.3245, 0.6673, 0.6379], ["La", 0.1397, 0.6453, 0.7308], ["O", 0.5785, 0.9427, 0.8483], ["O", 0.5758, 0.1741, 0.831], ["O", 0.9006, 0.7232, 0.8508], ["O", 0.969, 0.7441, 0.7315], ["O", 0.6571, 0.3334, 0.6355], ["O", 0.3865, 0.3709, 0.6835], ["O", 0.7974, 0.9658, 0.8911], ["O", 0.077, 0.2312, 0.8737], ["Ga", 0.7155, 0.6303, 0.8666], ["O", 0.5067, 0.1042, 0.8975], ["O", 0.2085, 0.5983, 0.8283], ["O", 0.5999, 0.0024, 0.7681], ["O", 0.9879, 0.4844, 0.6366], ["Ga", 0.6864, 0.9954, 0.6518], ["O", 0.6221, 0.7167, 0.7672], ["O", 0.2876, 0.9325, 0.8427], ["O", 0.8271, 0.6573, 0.6356], ["La", 0.0906, 0.7594, 0.8138], ["La", 0.0498, 0.5487, 0.8744], ["La", 0.0555, 0.0117, 0.8554], ["La", 0.71, 0.9139, 0.7321], ["O", 0.9973, 0.005, 0.6381], ["La", 0.793, 0.2704, 0.7783], ["O", 0.3846, 0.853, 0.7154], ["O", 0.3017, 0.6679, 0.9651], ["O", 0.0384, 0.321, 0.7797], ["Ga", 0.5682, 0.2885, 0.7243], ["O", 0.9178, 0.0949, 0.8199], ["O", 0.1564, 0.0156, 0.6931], ["O", 0.6565, 0.8254, 0.6361], ["Ga", 0.4717, 0.0321, 0.8597], ["O", 0.3368, 0.1697, 0.6368], ["O", 0.5802, 0.6864, 0.8541], ["O", 0.1109, 0.7004, 0.6829], ["O", 0.1715, 0.3521, 0.6342], ["La", 0.3326, 0.9626, 0.6723], ["O", 0.9947, 0.0035, 0.9625], ["La", 0.3675, 0.1337, 0.8031], ["O", 0.8307, 0.168, 0.6351], ["La", 0.9042, 0.8007, 0.9293], ["La", 0.0028, 0.479, 0.944], ["O", 0.1683, 0.4768, 0.6915], ["O", 0.2231, 0.2088, 0.7725], ["O", 0.8578, 0.1945, 0.9646], ["Ga", 0.6907, 0.3748, 0.8322], ["Ga", 0.4303, 0.9587, 0.7497], ["O", 0.0752, 0.9537, 0.8], ["La", 0.2884, 0.9166, 0.9265], ["O", 0.486, 0.8246, 0.9065], ["Ga", 0.0303, 0.1362, 0.7871], ["La", 0.1427, 0.205, 0.9267], ["La", 0.5666, 0.3636, 0.9243], ["Ga", 0.134, 0.5073, 0.7933], ["O", 0.428, 0.1333, 0.7451], ["O", 0.1444, 0.8221, 0.965], ["O", 0.6703, 0.396, 0.7919], ["La", 0.3293, 0.4118, 0.8568], ["O", 0.9374, 0.0377, 0.752], ["O", 0.183, 0.5117, 0.9077], ["O", 0.8398, 0.6395, 0.9654], ["O", 0.3691, 0.3736, 0.9062], ["O", 0.2603, 0.8754, 0.7717], ["Ga", 0.6106, 0.8407, 0.8774], ["La", 0.4944, 0.7449, 0.8067], ["O", 0.689, 0.3329, 0.9631], ["O", 0.1666, 0.847, 0.6357], ["La", 0.7968, 0.3103, 0.674], ["O", 0.5097, 0.4919, 0.6344], ["O", 0.8732, 0.3411, 0.9027], ["La", 0.1444, 0.2183, 0.6719], ["O", 0.4895, 0.9967, 0.9632], ["O", 0.3326, 0.1661, 0.9596], ["O", 0.2771, 0.199, 0.8389], ["Ga", 0.4922, 0.3265, 0.6558], ["O", 0.4073, 0.4981, 0.8066], ["La", 0.942, 0.7968, 0.6728], ["O", 0.5465, 0.2326, 0.6853], ["O", 0.163, 0.3628, 0.9641], ["O", 0.8724, 0.3922, 0.8343], ["La", 0.4198, 0.6064, 0.9316]]}, "definitions": "The barrier for holes is the channel's valence edge less the insulator's, and that for electrons is the insulator's conduction edge less the channel's. By our own rule, the glass's valence edge passes over one filled level for every 20 anions, which in oxides usually puts it 0.2 to 0.7 eV under the highest, and with nitrogen can put it further. Its conduction edge passes over up to as many empty levels that are spread over fewer than ten atoms.", "run_times": ["r²SCAN and HSE06 on the channel's crystal (8 atoms): 8 s on 16 vCPUs (Intel Xeon).", "melt, quench and vibrations of the glass with PET-MAD, 6 runs (100 atoms): 1,603 to 2,159 s each on 4 vCPUs (AMD EPYC).", "r²SCAN relaxation of the glass in the DFT code, 6 runs (100 atoms): 119 to 457 s each on 16 vCPUs (AMD EPYC, Intel Xeon).", "levels of the glass in the DFT code, once with HSE06 and twice with dielectric-dependent PBE0, 6 runs (100 atoms): 349 to 1,596 s each on 16 vCPUs (AMD EPYC, Intel Xeon).", "melt and quench of the insulator on the channel with PET-MAD, 10 runs (270 atoms): 560 to 1,068 s each on 16 vCPUs (AMD EPYC, Intel Xeon).", "r²SCAN relaxation of the stack in the DFT code, 10 runs (366 atoms): 232 to 871 s each on 16 vCPUs (Intel Xeon)."]}